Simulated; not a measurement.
{"material": "VSi₂ on ZnTe(110)", "family": "semiconductors under one contact", "design": {"semiconductor": "ZnTe", "face": "(110)", "contact": "VSi2"}, "name": "VSi₂ on ZnTe(110)", "semiconductor": "ZnTe", "semiconductor_face": "(110)", "contact": "VSi2", "contact_structure": "CrSi₂ type", "contact_space_group": "P6_222", "spin": "none, so any magnetic order is left out", "terminating_element": null, "segregated_element": null, "method": "Periodic cells of alternating semiconductor and contact, each with two interfaces and its own orientation of the contact, which takes the strain. The learned potential PET-MAD chose each cell's endings and arrangement. Our DFT code then relaxed all but the semiconductor's middle in r²SCAN (PAW, 480 eV). A barrier joins r²SCAN's Fermi level to the bulk's HSE06 band edges through the electrostatic potential in that middle, with spin–orbit coupling in the valence edge. It and the interface energy are means of the cell's two interfaces. The interface energy is against the bulk semiconductor and the strained contact, whose strain energy is the learned potential's, at the chemical potentials given, which are in the middle of any range that is left free, and against the pure element for any added atoms. That with no reservoir has each cell at the potentials that favour it least, of those that the two crystals allow. A relaxation has settled once its forces are under 0.12 eV/Å and the next step promises under 0.03 eV, or once they are under 0.35 eV/Å and two steps have gained under 0.03 eV.", "check_against_measurements": {"summary": "The calculated electron barriers were compared with 84 published values, for cleanly laid metals and a few silicides on 16 semiconductors, and their difference between two semiconductors under one contact was 0.42 eV off (root mean square), or 0.38 eV without two partly finished cases. Diamond, SiC, GaN and ZnO were then set aside, as their barriers had been 0.6 to 1.2 eV off in separate checks of changing the contact, and on the other eleven it was 0.30 eV off, against 0.58 eV for predicting none, with barriers that were 0.16 eV too low on average, and nearly 0.4 eV on ZnS, ZnTe and CdTe. The difference between two contacts on one III–V crystal was worse than predicting none, and so was that between two nitrides or other such compounds on Si or Ge. On Ge, counting a later comparison, six of the seven contacts that were calculated under 0.35 eV measure 0.49 to 0.60. The ordered alloys, InAs, GaSb, AlSb, AlP, BP, BAs, BeTe, CdSe, the polar faces of CdS, compound contacts on any of these but Si and Ge, hole barriers, interface energies and the effect of changing the face are unchecked.", "properties": {"electron barrier": {"bar": "missed, with an error in a change of 0.42 eV, against a bar of 0.40 and 1.50 for predicting no change, once two partly finished cases are counted", "least_change_taken_as_resolved": "0.45 eV"}}, "failed": {"a barrier's change between two contacts on one III–V crystal": "an error in a change of 0.22 eV, against a bar of 0.40 and 0.17 for predicting no change", "a barrier's change between two nitrides or other such compounds on Si or Ge": "an error in a change of 0.36 eV, against a bar of 0.40 and 0.26 for predicting no change"}}, "notes": ["every interface is clean and at 0 K; the search lets the outer 3 to 4 Å of each crystal mix, which for a reactive metal can take up most or all of the contact, as that may be only 11 Å thick", "the search is short and can miss the lowest arrangement, and the barriers have no image lowering or band bending", "the k-mesh is shifted to leave out the zone's centre, so states at a band's very edge aren't sampled; a negative barrier means that the Fermi level lies in the band, and its size is rough", "VASP supplied the band edges' small steps from the k-mesh to the true extrema, and the spin–orbit shift"], "electron_barrier_eV": 1.01, "hole_barrier_eV": 0.95, "hse06_band_gap_eV": 1.96, "interface_energy_J_per_m2": 1.72, "interface_energy_with_no_reservoir_J_per_m2": 1.94, "values_are": "means over the cells", "cells_without_a_result": 0, "barrier_standard_error_eV": 0.1, "barrier_standard_error_is": "from the 0.14 eV by which such a contact's cells usually scatter", "chemical_potentials_against_the_elements_eV": {"Zn": -0.57, "Te": -0.57, "V": -0.7, "Si": -0.35}, "cells": [{"contact_face": "(10-10)", "contact_strains_percent": [-3.3, -4.6], "area_angstrom2": 52.9, "formula": "Si40Te24V22Zn22", "electron_barrier_eV": 1.05, "hole_barrier_eV": 0.91, "interface_energy_J_per_m2": 1.58, "k_mesh": [4, 4, 1], "largest_force_eV_per_angstrom": 0.071, "relaxation_settled": true, "thickest_mixed_layer_angstrom": 0.0, "contact_atoms": 62, "contact_atoms_over_3.6_angstrom_from_the_semiconductors": 40, "structure_from_the_learned_potential": {"lattice_angstrom": [[4.324, 6.115, 0.0], [-4.324, 6.115, 0.0], [-0.055, -3.066, 39.569]], "species": ["V", "V", "Si", "Si", "Si", "Si", "Si", "Si", "V", "V", "V", "V", "Si", "Si", "Zn", "Te", "Te", "Te", "Te", "Zn", "Zn", "Zn", "Te", "Te", "Zn", "Te", "Te", "Zn", "Zn", "Te", "Te", "Zn", "Zn", "Te", "Te", "Zn", "Zn", "Te", "Te", "Zn", "Zn", "Te", "Te", "Zn", "Zn", "Te", "Te", "Zn", "Zn", "Zn", "Te", "Te", "Zn", "Zn", "Zn", "Te", "Te", "Te", "Te", "Zn", "Si", "Si", "V", "V", "V", "V", "Si", "Si", "Si", "Si", "Si", "Si", "V", "V", "Si", "Si", "Si", "Si", "Si", "Si", "V", "V", "V", "V", "Si", "Si", "Si", "Si", "Si", "Si", "V", "V", "Si", "Si", "Si", "Si", "Si", "Si", "V", "V", "V", "V", "Si", "Si", "Si", "Si", "Si", "Si"], "cartesian_positions_angstrom": [[1.1, 3.939, -15.831], [1.104, 10.056, -15.831], [-2.112, 8.029, -15.168], [2.209, 8.032, -15.162], [-0.016, 5.982, -15.115], [-0.002, 12.086, -15.06], [-1.063, 10.06, -14.542], [-1.074, 3.949, -14.491], [-2.171, 6.023, -13.898], [2.131, 6.014, -13.888], [0.036, 1.89, -13.845], [0.042, 8.014, -13.808], [1.126, 3.938, -13.253], [0.994, 10.19, -13.177], [-0.002, 5.801, -12.171], [2.31, 7.858, -11.984], [-2.07, 7.841, -11.955], [0.003, 10.814, -9.886], [-0.008, 4.64, -9.74], [2.09, 9.299, -9.554], [2.236, 3.207, -9.533], [0.0, 12.15, -7.616], [2.181, 7.624, -7.56], [-2.185, 7.629, -7.556], [-0.003, 6.144, -7.539], [0.0, 10.701, -5.405], [0.0, 4.586, -5.405], [2.162, 3.057, -5.405], [-2.162, 3.057, -5.405], [-2.162, 7.643, -3.243], [2.162, 7.643, -3.243], [-4.324, 6.115, -3.243], [0.0, 6.115, -3.243], [0.0, 10.701, -1.081], [0.0, 4.586, -1.081], [-2.162, 9.172, -1.081], [-2.162, 3.057, -1.081], [-2.162, 7.643, 1.081], [2.162, 7.643, 1.081], [-4.324, 6.115, 1.081], [0.0, 6.115, 1.081], [0.0, 10.701, 3.243], [0.0, 4.586, 3.243], [-2.162, 9.172, 3.243], [-2.162, 3.057, 3.243], [-2.162, 7.643, 5.405], [2.162, 7.643, 5.405], [-4.324, 6.115, 5.405], [0.0, 6.115, 5.405], [2.164, 3.084, 7.542], [0.019, 10.683, 7.552], [-0.021, 4.565, 7.556], [2.161, 9.093, 7.616], [-0.074, 0.148, 9.53], [0.073, 6.235, 9.555], [-2.153, 7.689, 9.739], [2.157, 7.754, 9.883], [-0.093, 10.891, 11.95], [-0.148, 4.798, 11.983], [-2.161, 8.851, 12.172], [1.173, 7.131, 13.173], [-3.288, 6.986, 13.255], [2.113, 4.948, 13.809], [-2.202, 4.937, 13.843], [0.025, 2.945, 13.886], [0.002, 9.07, 13.896], [-1.09, 6.997, 14.486], [3.221, 6.993, 14.545], [2.156, 9.018, 15.06], [-2.153, 9.029, 15.114], [-0.054, 4.964, 15.163], [-0.055, 11.076, 15.168], [1.05, 6.989, 15.832], [-3.27, 6.987, 15.832], [-0.05, 2.918, 16.465], [-0.039, 9.033, 16.471], [2.144, 4.94, 16.472], [-2.177, 4.929, 16.464], [-1.114, 6.986, 17.077], [3.209, 6.988, 17.09], [-0.032, 4.937, 17.804], [-0.032, 11.052, 17.806], [2.132, 9.036, 17.809], [-2.192, 9.037, 17.804], [1.049, 6.989, 18.498], [-3.272, 6.989, 18.5], [-2.212, 4.946, 19.129], [2.111, 4.945, 19.131], [-0.012, 2.913, 19.132], [-0.013, 9.029, 19.133], [-1.113, 6.986, 19.783], [3.21, 6.986, 19.787], [2.112, 9.03, 20.436], [-2.212, 9.028, 20.437], [-0.013, 4.946, 20.437], [-0.013, 11.061, 20.439], [-3.276, 6.989, 21.069], [1.05, 6.988, 21.071], [-2.193, 4.938, 21.761], [2.131, 4.937, 21.763], [-0.033, 9.037, 21.761], [-0.032, 2.923, 21.765], [-1.111, 6.989, 22.48], [3.213, 6.987, 22.491], [-0.047, 11.044, 23.104], [-0.044, 4.942, 23.096], [2.138, 9.034, 23.099], [-2.175, 9.034, 23.105]]}, "structure_relaxed_in_r2scan": {"lattice_angstrom": [[4.324, 6.115, 0.0], [-4.324, 6.115, 0.0], [-0.076, -3.054, 39.582]], "species": ["V", "V", "Si", "Si", "Si", "Si", "Si", "Si", "V", "V", "V", "V", "Si", "Si", "Zn", "Te", "Te", "Te", "Te", "Zn", "Zn", "Zn", "Te", "Te", "Zn", "Te", "Te", "Zn", "Zn", "Te", "Te", "Zn", "Zn", "Te", "Te", "Zn", "Zn", "Te", "Te", "Zn", "Zn", "Te", "Te", "Zn", "Zn", "Te", "Te", "Zn", "Zn", "Zn", "Te", "Te", "Zn", "Zn", "Zn", "Te", "Te", "Te", "Te", "Zn", "Si", "Si", "V", "V", "V", "V", "Si", "Si", "Si", "Si", "Si", "Si", "V", "V", "Si", "Si", "Si", "Si", "Si", "Si", "V", "V", "V", "V", "Si", "Si", "Si", "Si", "Si", "Si", "V", "V", "Si", "Si", "Si", "Si", "Si", "Si", "V", "V", "V", "V", "Si", "Si", "Si", "Si", "Si", "Si"], "cartesian_positions_angstrom": [[1.112, 3.927, -15.817], [1.12, 10.034, -15.836], [-2.07, 8.012, -15.196], [2.25, 8.026, -15.18], [-0.015, 5.963, -15.104], [0.004, 12.059, -15.084], [-1.062, 10.047, -14.54], [-1.08, 3.949, -14.472], [-2.178, 6.044, -13.878], [2.163, 6.031, -13.881], [0.062, 1.852, -13.85], [0.072, 7.989, -13.824], [1.116, 3.948, -13.259], [0.96, 10.226, -13.176], [-0.022, 5.77, -12.152], [2.285, 7.886, -11.962], [-2.057, 7.877, -11.951], [-0.017, 10.831, -9.887], [-0.024, 4.635, -9.728], [2.065, 9.314, -9.548], [2.224, 3.219, -9.53], [-0.006, 12.149, -7.625], [2.173, 7.628, -7.549], [-2.19, 7.631, -7.547], [-0.009, 6.148, -7.547], [0.0, 10.701, -5.405], [0.0, 4.586, -5.405], [2.162, 3.057, -5.405], [-2.162, 3.057, -5.405], [-2.162, 7.643, -3.243], [2.162, 7.643, -3.243], [-4.324, 6.115, -3.243], [0.0, 6.115, -3.243], [0.0, 10.701, -1.081], [0.0, 4.586, -1.081], [-2.162, 9.172, -1.081], [-2.162, 3.057, -1.081], [-2.162, 7.643, 1.081], [2.162, 7.643, 1.081], [-4.324, 6.115, 1.081], [0.0, 6.115, 1.081], [0.0, 10.701, 3.243], [0.0, 4.586, 3.243], [-2.162, 9.172, 3.243], [-2.162, 3.057, 3.243], [-2.162, 7.643, 5.405], [2.162, 7.643, 5.405], [-4.324, 6.115, 5.405], [0.0, 6.115, 5.405], [2.171, 3.09, 7.546], [0.028, 10.687, 7.545], [-0.011, 4.57, 7.547], [2.168, 9.092, 7.624], [-0.06, 0.162, 9.526], [0.1, 6.255, 9.546], [-2.135, 7.69, 9.724], [2.18, 7.774, 9.884], [-0.101, 10.932, 11.944], [-0.121, 4.825, 11.956], [-2.135, 8.824, 12.146], [1.205, 7.167, 13.167], [-3.275, 7.002, 13.25], [2.094, 4.93, 13.815], [-2.22, 4.907, 13.841], [0.005, 2.972, 13.874], [0.02, 9.099, 13.87], [-1.078, 7.005, 14.462], [3.227, 6.988, 14.532], [2.164, 9.0, 15.075], [-2.141, 9.019, 15.097], [-0.084, 4.967, 15.17], [-0.087, 11.068, 15.188], [1.046, 6.976, 15.826], [-3.27, 6.983, 15.808], [-0.044, 2.918, 16.451], [-0.039, 9.024, 16.461], [2.126, 4.924, 16.457], [-2.192, 4.921, 16.445], [-1.119, 6.98, 17.069], [3.208, 6.98, 17.087], [-0.041, 4.93, 17.795], [-0.04, 11.042, 17.798], [2.13, 9.027, 17.798], [-2.193, 9.029, 17.8], [1.042, 6.979, 18.5], [-3.276, 6.979, 18.496], [-2.214, 4.934, 19.128], [2.11, 4.934, 19.132], [-0.016, 2.91, 19.132], [-0.019, 9.025, 19.136], [-1.116, 6.979, 19.786], [3.208, 6.979, 19.787], [2.111, 9.026, 20.437], [-2.215, 9.026, 20.442], [-0.017, 4.935, 20.44], [-0.017, 11.049, 20.444], [-3.28, 6.98, 21.077], [1.049, 6.98, 21.072], [-2.192, 4.93, 21.774], [2.133, 4.932, 21.777], [-0.038, 9.028, 21.776], [-0.039, 2.916, 21.773], [-1.117, 6.983, 22.486], [3.21, 6.983, 22.503], [-0.04, 11.039, 23.127], [-0.035, 4.927, 23.116], [2.131, 9.028, 23.113], [-2.187, 9.036, 23.123]]}}, {"contact_face": "(10-10)", "contact_strains_percent": [-3.3, -4.6], "area_angstrom2": 79.3, "formula": "Si66Te42V33Zn41", "electron_barrier_eV": 0.96, "hole_barrier_eV": 0.99, "interface_energy_J_per_m2": 1.86, "rough_electron_barriers_at_the_semiconductors_upper_and_lower_faces_from_the_field_in_its_middle_eV": [1.15, 0.78], "k_mesh": [4, 4, 1], "largest_force_eV_per_angstrom": 0.038, "relaxation_settled": true, "thickest_mixed_layer_angstrom": 0.0, "contact_atoms": 99, "contact_atoms_over_3.6_angstrom_from_the_semiconductors": 76, "structure_from_the_learned_potential": {"lattice_angstrom": [[4.324, 6.115, 0.0], [-8.647, 6.115, 0.0], [4.714, -2.256, 45.702]], "species": ["V", "V", "V", "Si", "Si", "Si", "Si", "Si", "Si", "Si", "Si", "Si", "V", "V", "V", "V", "V", "V", "Si", "Si", "Si", "Zn", "Zn", "Te", "Te", "Te", "Te", "Zn", "Te", "Te", "Zn", "Zn", "Te", "Zn", "Te", "Zn", "Zn", "Te", "Te", "Te", "Zn", "Te", "Zn", "Zn", "Te", "Te", "Te", "Zn", "Zn", "Zn", "Te", "Te", "Te", "Zn", "Zn", "Zn", "Te", "Te", "Te", "Zn", "Zn", "Zn", "Te", "Te", "Te", "Zn", "Zn", "Zn", "Te", "Te", "Te", "Zn", "Zn", "Zn", "Te", "Te", "Te", "Zn", "Zn", "Zn", "Zn", "Te", "Zn", "Te", "Zn", "Te", "Zn", "Te", "Zn", "Te", "Zn", "Te", "Zn", "Te", "Zn", "Zn", "Te", "Te", "Te", "Te", "Te", "Zn", "Zn", "Zn", "Si", "Si", "Si", "Si", "Si", "Si", "Si", "Si", "Si", "V", "V", "V", "V", "V", "V", "Si", "Si", "Si", "Si", "Si", "Si", "Si", "Si", "Si", "V", "V", "V", "Si", "Si", "Si", "Si", "Si", "Si", "Si", "Si", "Si", "V", "V", "V", "V", "V", "V", "Si", "Si", "Si", "Si", "Si", "Si", "Si", "Si", "Si", "V", "V", "V", "Si", "Si", "Si", "Si", "Si", "Si", "Si", "Si", "Si", "V", "V", "V", "V", "V", "V", "Si", "Si", "Si", "Si", "Si", "Si", "Si", "Si", "Si"], "cartesian_positions_angstrom": [[-0.048, 4.833, -18.079], [-1.478, 8.919, -18.053], [-7.244, 6.882, -18.043], [-4.476, 11.268, -17.392], [-3.015, 7.198, -17.349], [-4.234, 4.518, -17.354], [1.5, 6.529, -17.302], [-1.588, 3.157, -17.275], [-5.712, 8.604, -17.287], [-6.525, 4.849, -16.764], [-0.738, 6.831, -16.706], [0.652, 2.843, -16.706], [-0.891, 1.02, -16.093], [0.83, 8.603, -16.069], [-3.791, 9.273, -16.056], [2.245, 4.552, -16.052], [-4.917, 6.527, -16.045], [-2.35, 5.204, -15.966], [-1.479, 8.906, -15.495], [-7.223, 6.959, -15.467], [-2.995, 7.314, -14.688], [-1.532, 2.864, -14.347], [-5.616, 8.448, -14.313], [0.069, 4.957, -14.264], [-4.546, 11.151, -14.184], [-4.288, 4.579, -14.112], [-2.233, 7.599, -12.006], [0.05, 6.212, -11.943], [-2.141, 1.702, -11.93], [-6.411, 7.664, -11.872], [-0.028, 0.167, -11.741], [-4.328, 6.066, -11.641], [0.023, 4.654, -9.781], [-2.224, 9.143, -9.747], [-4.322, 10.731, -9.732], [2.159, 3.111, -9.714], [-2.091, 3.076, -9.688], [-4.341, 4.473, -9.638], [-2.178, 7.618, -7.594], [-6.487, 7.663, -7.583], [0.014, 6.11, -7.561], [2.177, 7.643, -7.562], [-4.349, 6.113, -7.535], [-4.312, 12.241, -7.533], [-4.324, 4.586, -5.405], [-4.324, 10.701, -5.405], [0.0, 4.586, -5.405], [-2.162, 9.172, -5.405], [-6.486, 9.172, -5.405], [-2.162, 3.057, -5.405], [-2.162, 7.643, -3.243], [-6.486, 7.643, -3.243], [-2.162, 1.529, -3.243], [-4.324, 6.115, -3.243], [-8.647, 6.115, -3.243], [0.0, 6.115, -3.243], [-4.324, 4.586, -1.081], [-4.324, 10.701, -1.081], [0.0, 4.586, -1.081], [-2.162, 9.172, -1.081], [-6.486, 9.172, -1.081], [-2.162, 3.057, -1.081], [-2.162, 7.643, 1.081], [-6.486, 7.643, 1.081], [-2.162, 1.529, 1.081], [-4.324, 6.115, 1.081], [-8.647, 6.115, 1.081], [0.0, 6.115, 1.081], [-4.324, 4.586, 3.243], [-4.324, 10.701, 3.243], [0.0, 4.586, 3.243], [-2.162, 9.172, 3.243], [-6.486, 9.172, 3.243], [-2.162, 3.057, 3.243], [-2.162, 7.643, 5.405], [-6.486, 7.643, 5.405], [-2.162, 1.529, 5.405], [-4.324, 6.115, 5.405], [-8.647, 6.115, 5.405], [0.0, 6.115, 5.405], [-6.464, 9.194, 7.533], [-0.014, 4.557, 7.541], [-2.163, 9.176, 7.561], [-4.318, 4.576, 7.576], [-2.172, 3.029, 7.575], [-4.309, 10.726, 7.587], [-0.054, 6.082, 9.686], [-6.429, 7.671, 9.693], [-8.6, 6.156, 9.745], [2.125, 7.577, 9.733], [-4.306, 6.088, 9.744], [-2.172, 7.652, 9.74], [2.251, 3.25, 11.702], [-0.083, 4.447, 11.762], [-2.271, 2.963, 11.903], [-2.133, 9.175, 11.907], [-4.209, 10.814, 11.965], [-4.333, 4.608, 11.964], [-6.364, 7.959, 13.89], [-2.058, 7.436, 13.98], [2.025, 7.309, 13.986], [-8.458, 6.23, 14.17], [-0.075, 5.487, 14.163], [-4.396, 6.109, 14.179], [-0.255, 4.181, 16.197], [-6.263, 9.111, 16.323], [-4.736, 5.154, 16.35], [-7.542, 6.054, 16.398], [-1.771, 8.191, 16.463], [1.079, 7.244, 16.484], [-2.473, 4.58, 17.055], [-4.03, 8.732, 17.075], [3.264, 6.651, 17.169], [1.625, 4.984, 17.752], [0.525, 2.222, 17.779], [-4.16, 2.956, 17.781], [-2.338, 10.357, 17.786], [-0.892, 6.309, 17.789], [-5.612, 7.012, 17.807], [-3.249, 6.65, 18.262], [-1.816, 2.563, 18.365], [-4.683, 10.752, 18.377], [-0.24, 4.231, 19.054], [-6.265, 9.088, 19.085], [-4.813, 5.02, 19.096], [-7.451, 6.274, 19.112], [0.943, 7.04, 19.127], [-1.679, 8.295, 19.124], [-3.976, 8.696, 19.717], [3.234, 6.657, 19.77], [-2.526, 4.616, 19.72], [0.477, 2.257, 20.397], [-0.964, 6.308, 20.401], [-2.399, 10.396, 20.403], [-5.538, 6.997, 20.404], [1.667, 4.945, 20.401], [-4.095, 2.928, 20.409], [-4.689, 10.729, 20.998], [-1.808, 2.584, 20.996], [-3.251, 6.654, 20.978], [-6.268, 9.036, 21.734], [0.939, 6.998, 21.734], [-4.824, 4.964, 21.738], [-0.239, 4.278, 21.735], [-1.682, 8.351, 21.731], [-7.446, 6.315, 21.739], [-3.975, 8.694, 22.418], [3.232, 6.658, 22.428], [-2.532, 4.62, 22.418], [1.662, 4.977, 23.059], [-4.104, 2.941, 23.056], [-5.547, 7.018, 23.06], [0.48, 2.223, 23.062], [-0.96, 6.296, 23.061], [-2.402, 10.374, 23.059], [-4.694, 10.734, 23.71], [-1.813, 2.581, 23.709], [-3.255, 6.656, 23.704], [-0.252, 4.295, 24.365], [-1.695, 8.37, 24.361], [-7.458, 6.335, 24.369], [-6.251, 9.02, 24.368], [0.955, 6.982, 24.367], [-4.81, 4.944, 24.369], [3.235, 6.659, 24.996], [-2.53, 4.618, 24.992], [-3.972, 8.693, 24.994], [1.655, 4.958, 25.692], [-4.111, 2.916, 25.689], [-5.548, 6.994, 25.689], [-0.96, 6.318, 25.687], [-2.403, 10.396, 25.688], [0.485, 2.246, 25.7], [-4.693, 10.744, 26.417], [-1.815, 2.583, 26.407], [-3.258, 6.648, 26.413], [0.925, 7.004, 27.03], [-4.85, 4.981, 27.044], [-6.261, 9.047, 27.025], [-0.236, 4.274, 27.035], [-1.69, 8.34, 27.024], [-7.419, 6.297, 27.055]]}, "structure_relaxed_in_r2scan": {"lattice_angstrom": [[4.324, 6.115, 0.0], [-8.647, 6.115, 0.0], [4.713, -2.269, 45.753]], "species": ["V", "V", "V", "Si", "Si", "Si", "Si", "Si", "Si", "Si", "Si", "Si", "V", "V", "V", "V", "V", "V", "Si", "Si", "Si", "Zn", "Zn", "Te", "Te", "Te", "Te", "Zn", "Te", "Te", "Zn", "Zn", "Te", "Zn", "Te", "Zn", "Zn", "Te", "Te", "Te", "Zn", "Te", "Zn", "Zn", "Te", "Te", "Te", "Zn", "Zn", "Zn", "Te", "Te", "Te", "Zn", "Zn", "Zn", "Te", "Te", "Te", "Zn", "Zn", "Zn", "Te", "Te", "Te", "Zn", "Zn", "Zn", "Te", "Te", "Te", "Zn", "Zn", "Zn", "Te", "Te", "Te", "Zn", "Zn", "Zn", "Zn", "Te", "Zn", "Te", "Zn", "Te", "Zn", "Te", "Zn", "Te", "Zn", "Te", "Zn", "Te", "Zn", "Zn", "Te", "Te", "Te", "Te", "Te", "Zn", "Zn", "Zn", "Si", "Si", "Si", "Si", "Si", "Si", "Si", "Si", "Si", "V", "V", "V", "V", "V", "V", "Si", "Si", "Si", "Si", "Si", "Si", "Si", "Si", "Si", "V", "V", "V", "Si", "Si", "Si", "Si", "Si", "Si", "Si", "Si", "Si", "V", "V", "V", "V", "V", "V", "Si", "Si", "Si", "Si", "Si", "Si", "Si", "Si", "Si", "V", "V", "V", "Si", "Si", "Si", "Si", "Si", "Si", "Si", "Si", "Si", "V", "V", "V", "V", "V", "V", "Si", "Si", "Si", "Si", "Si", "Si", "Si", "Si", "Si"], "cartesian_positions_angstrom": [[-0.033, 4.854, -18.13], [-1.47, 8.927, -18.074], [-7.248, 6.902, -18.063], [-4.45, 11.26, -17.428], [-3.01, 7.205, -17.356], [-4.243, 4.546, -17.376], [1.493, 6.534, -17.3], [-1.57, 3.173, -17.296], [-5.7, 8.624, -17.302], [-6.519, 4.867, -16.761], [-0.737, 6.832, -16.728], [0.675, 2.879, -16.765], [-0.884, 1.033, -16.132], [0.868, 8.624, -16.071], [-3.779, 9.277, -16.072], [2.284, 4.577, -16.051], [-4.912, 6.555, -16.037], [-2.366, 5.195, -15.964], [-1.456, 8.891, -15.525], [-7.228, 7.037, -15.476], [-2.95, 7.285, -14.693], [-1.484, 2.759, -14.29], [-5.509, 8.365, -14.258], [0.049, 4.885, -14.25], [-4.491, 11.193, -14.217], [-4.308, 4.575, -14.135], [-2.238, 7.565, -12.012], [0.036, 6.169, -11.978], [-2.174, 1.681, -11.878], [-6.427, 7.679, -11.854], [-0.047, 0.163, -11.775], [-4.351, 6.076, -11.618], [0.016, 4.651, -9.768], [-2.237, 9.124, -9.778], [-4.318, 10.736, -9.738], [2.158, 3.12, -9.711], [-2.095, 3.07, -9.676], [-4.354, 4.461, -9.625], [-2.184, 7.624, -7.592], [-6.486, 7.666, -7.577], [0.005, 6.114, -7.571], [2.176, 7.638, -7.544], [-4.351, 6.111, -7.548], [-4.31, 12.237, -7.547], [-4.324, 4.586, -5.405], [-4.324, 10.701, -5.405], [0.0, 4.586, -5.405], [-2.162, 9.172, -5.405], [-6.486, 9.172, -5.405], [-2.162, 3.057, -5.405], [-2.162, 7.643, -3.243], [-6.486, 7.643, -3.243], [-2.162, 1.529, -3.243], [-4.324, 6.115, -3.243], [-8.647, 6.115, -3.243], [0.0, 6.115, -3.243], [-4.324, 4.586, -1.081], [-4.324, 10.701, -1.081], [0.0, 4.586, -1.081], [-2.162, 9.172, -1.081], [-6.486, 9.172, -1.081], [-2.162, 3.057, -1.081], [-2.162, 7.643, 1.081], [-6.486, 7.643, 1.081], [-2.162, 1.529, 1.081], [-4.324, 6.115, 1.081], [-8.647, 6.115, 1.081], [0.0, 6.115, 1.081], [-4.324, 4.586, 3.243], [-4.324, 10.701, 3.243], [0.0, 4.586, 3.243], [-2.162, 9.172, 3.243], [-6.486, 9.172, 3.243], [-2.162, 3.057, 3.243], [-2.162, 7.643, 5.405], [-6.486, 7.643, 5.405], [-2.162, 1.529, 5.405], [-4.324, 6.115, 5.405], [-8.647, 6.115, 5.405], [0.0, 6.115, 5.405], [-6.459, 9.201, 7.538], [-0.014, 4.559, 7.527], [-2.167, 9.179, 7.567], [-4.318, 4.579, 7.565], [-2.174, 3.028, 7.586], [-4.306, 10.737, 7.578], [-0.059, 6.092, 9.669], [-6.415, 7.688, 9.686], [-8.589, 6.184, 9.736], [2.122, 7.58, 9.729], [-4.306, 6.089, 9.738], [-2.173, 7.658, 9.731], [2.262, 3.28, 11.698], [-0.096, 4.43, 11.702], [-2.29, 2.948, 11.926], [-2.133, 9.176, 11.91], [-4.194, 10.835, 11.924], [-4.332, 4.611, 11.936], [-6.357, 7.992, 13.887], [-2.069, 7.44, 13.969], [1.997, 7.271, 13.966], [-8.464, 6.222, 14.159], [-0.136, 5.409, 14.119], [-4.416, 6.081, 14.184], [-0.294, 4.182, 16.19], [-6.251, 9.103, 16.313], [-4.72, 5.106, 16.337], [-7.611, 6.023, 16.387], [-1.782, 8.191, 16.45], [1.1, 7.251, 16.478], [-2.488, 4.602, 17.054], [-4.02, 8.716, 17.074], [3.255, 6.661, 17.192], [1.61, 4.982, 17.744], [0.539, 2.217, 17.783], [-4.162, 2.945, 17.803], [-2.333, 10.368, 17.798], [-0.881, 6.315, 17.816], [-5.627, 7.011, 17.815], [-3.254, 6.647, 18.255], [-1.808, 2.577, 18.372], [-4.686, 10.754, 18.363], [-0.244, 4.234, 19.052], [-6.26, 9.098, 19.076], [-4.801, 5.022, 19.087], [-7.464, 6.267, 19.105], [0.963, 7.052, 19.124], [-1.696, 8.291, 19.116], [-3.98, 8.696, 19.705], [3.238, 6.661, 19.79], [-2.523, 4.623, 19.718], [0.482, 2.261, 20.385], [-0.953, 6.323, 20.391], [-2.392, 10.399, 20.391], [-5.548, 6.994, 20.388], [1.663, 4.946, 20.383], [-4.106, 2.923, 20.394], [-4.689, 10.73, 21.002], [-1.809, 2.592, 21.004], [-3.251, 6.659, 20.975], [-6.268, 9.038, 21.742], [0.944, 7.003, 21.747], [-4.822, 4.968, 21.748], [-0.229, 4.282, 21.74], [-1.679, 8.354, 21.744], [-7.445, 6.319, 21.751], [-3.97, 8.696, 22.425], [3.234, 6.663, 22.439], [-2.527, 4.623, 22.43], [1.661, 4.978, 23.076], [-4.105, 2.944, 23.075], [-5.547, 7.021, 23.076], [0.487, 2.227, 23.079], [-0.952, 6.302, 23.073], [-2.395, 10.375, 23.075], [-4.689, 10.739, 23.713], [-1.808, 2.585, 23.724], [-3.253, 6.658, 23.703], [-0.248, 4.302, 24.384], [-1.684, 8.371, 24.383], [-7.45, 6.339, 24.395], [-6.255, 9.024, 24.387], [0.954, 6.982, 24.382], [-4.816, 4.945, 24.393], [3.238, 6.659, 25.024], [-2.531, 4.625, 25.011], [-3.97, 8.697, 24.994], [1.659, 4.956, 25.719], [-4.099, 2.922, 25.719], [-5.537, 7.004, 25.727], [-0.949, 6.319, 25.716], [-2.406, 10.39, 25.722], [0.487, 2.253, 25.736], [-4.69, 10.749, 26.438], [-1.808, 2.587, 26.44], [-3.245, 6.651, 26.428], [0.933, 6.994, 27.069], [-4.851, 4.987, 27.085], [-6.259, 9.054, 27.072], [-0.231, 4.287, 27.074], [-1.674, 8.341, 27.06], [-7.408, 6.299, 27.102]]}}], "notes_on_the_results": {"notes": ["the search could add or remove atoms at the chemical potentials given, as if from a reservoir, and the interface energy includes what that gained; had the two crystals been their only source, with pure elements left over, the same cells would give 1.94 J/m², or less if those elements reacted in turn", "the calculated gap is 0.2 to 0.4 eV narrower than the measured one"]}, "run_times": ["structure search with the learned potential PET-MAD, 2 runs (108 to 182 atoms): 669 to 691 s each on 16 vCPUs (AMD EPYC, Intel Xeon).", "r²SCAN relaxation in our DFT code, 2 runs (108 to 182 atoms): 99 to 312 s each on 16 vCPUs (AMD EPYC).", "r²SCAN single point in our DFT code (108 atoms): 420 s on 16 vCPUs (AMD EPYC).", "r²SCAN single point in our DFT code (182 atoms): 277 s on 60 vCPUs (Intel Xeon)."]}